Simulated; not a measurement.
{"material": "amorphous Ca₀.₈Al₀.₂O₁.₁ on SiGe", "family": "amorphous insulators on silicon, germanium and other cubic channels", "design": {"channel": "SiGe", "host": "Ca", "guest": "Al", "share": 0.2, "nitrogen": 0}, "what": "one periodic stack of amorphous Ca₀.₈Al₀.₂O₁.₁ and SiGe(001), with two interfaces", "formula": "Al12Ca48Ge44O82Si44", "method": "A stack is periodic, with two abrupt interfaces on SiGe(001), and has no native oxide, interlayer, hydrogen or fixed charge. The insulator has just enough extra anions to take the electrons of the faces' cut bonds. The channel is an unstrained, ordered cell of eight atoms, and not a random alloy. The insulator was melted and quenched between the faces by the learned potential PET-MAD, with every mass set to 25 u, under restraints that keep the channel whole, its back bonds free of anions, the anions apart and the film unpolarised. Then r²SCAN relaxed it for up to about eight steps at one k-point, with the channel's inner planes held, and lined up the two sides by the potentials at their atoms. The insulator's edges are medians over 6 cells of the glass alone, which PET-MAD quenched and r²SCAN relaxed. They are from PBE0 with 1/ε∞ of exact exchange, in one snapshot of PET-MAD's zero-point and 300 K vibrations. The channel's edges are HSE06's at r²SCAN's lattice, with the valence edge raised as spin–orbit coupling raises r²SCAN's. The code is our DFT code, but for the channel's lattice and spin–orbit shift and the glass's ε∞, which are VASP's.", "check_against_measurements": {"summary": "This method failed its check, against internal photoemission from one group on 12 channels and photoemission from seven groups on silicon. Between channels, a change in the insulator's conduction edge over the channel's valence edge was 0.68 eV off (root mean square), where 0.5 was allowed and predicting no change gives 0.70. A change of insulator was 0.69 eV off for electrons, against 0.64, and 0.87 for holes, against 0.92. Without silica, both were about twice as far off as predicting no change. Against internal photoemission, the conduction edges of insulators other than silica lay 0.5 eV too low on silicon, on average, and 0.5 eV too high on germanium. Barriers for holes were 0.7 eV too high on average, and Al₂O₃'s and HfO₂'s on silicon 0.9 to 2.3 eV too high. Nine of the alloy channels weren't compared, SiGe among them. The channel's gap, which the barrier for electrons subtracts, is unchecked, as are the density, the permittivity and the bonds.", "properties": {}}, "caveats": ["The potential feels no long-range field, and it sets where the ions near the interface end up, and so the interface's dipole. Melting eight pairs again in r²SCAN moved their mean barriers by up to 0.7 eV, and the standard errors leave that out.", "A stack has a gap if r²SCAN gives it over 0.3 eV at its one k-point. The others are averaged in, and the mean is unsound if they are the majority.", "By our own rule, a cell is partly crystallised if its cations' strongest Bragg peak is over half a perfect crystal's. Glassy ones have 0.15 to 0.4 of it, and some lie between.", "The hybrid's gaps of these glasses can miss those of real films by about 2 eV either way. Silica's is 9.9 eV against a measured 8.9 (Afanas'ev and Stesmans, 2000)."], "this_stack": {"electron_barrier_ev": 1.669, "hole_barrier_ev": 2.925, "r2scan_gap_at_one_k_point_ev": 0.853}, "mean_of_all_stacks": {"electron_barrier_ev": 1.905, "hole_barrier_ev": 2.688, "percent_with_a_gap": 100.0}, "partly_crystallised": false, "strongest_bragg_peak_of_the_cations": 0.196, "mean_atom_of_the_channel_faces": {"bonds_to_insulator_anions": 2.062, "bonds_to_insulator_cations": 0.062, "bonds_along_the_face": 0.0, "share_with_under_four_bonds": 0.0}, "largest_force_left_ev_angstrom": 0.078, "quench_ps": 14.4, "structure_from_learned_potential": {"lattice_angstrom": [[11.106, 0.0, 0.0], [0.0, 11.106, 0.0], [0.0, 0.0, 34.595]], "sites_fractional": [["Si", 0.9873, 0.9841, 0.3979], ["Ge", 0.2801, 0.2729, 0.4037], ["Si", 0.026, 0.5163, 0.4057], ["Ge", 0.23, 0.734, 0.4043], ["Si", 0.5252, 0.0157, 0.4019], ["Ge", 0.7423, 0.2287, 0.3966], ["Si", 0.4921, 0.482, 0.3998], ["Ge", 0.765, 0.782, 0.4011], ["Si", 0.1273, 0.3791, 0.3638], ["Ge", 0.3848, 0.125, 0.3628], ["Si", 0.1199, 0.8685, 0.361], ["Ge", 0.3793, 0.6254, 0.3632], ["Si", 0.624, 0.3742, 0.36], ["Ge", 0.8858, 0.1221, 0.3568], ["Si", 0.6216, 0.8798, 0.3593], ["Ge", 0.8849, 0.6269, 0.3653], ["Si", 0.0094, 0.2547, 0.3213], ["Ge", 0.2481, 0.001, 0.3231], ["Si", 0.0011, 0.7469, 0.3209], ["Ge", 0.2488, 0.5028, 0.3219], ["Si", 0.5034, 0.2492, 0.3206], ["Ge", 0.748, 0.0014, 0.3192], ["Si", 0.5021, 0.7489, 0.3217], ["Ge", 0.7519, 0.5047, 0.323], ["Si", 0.1223, 0.125, 0.2809], ["Ge", 0.3778, 0.375, 0.2809], ["Si", 0.1223, 0.625, 0.2809], ["Ge", 0.3778, 0.875, 0.2809], ["Si", 0.6223, 0.125, 0.2809], ["Ge", 0.8778, 0.375, 0.2809], ["Si", 0.6223, 0.625, 0.2809], ["Ge", 0.8778, 0.875, 0.2809], ["Si", 0.0027, 0.0, 0.2408], ["Ge", 0.2472, 0.25, 0.2408], ["Si", 0.0027, 0.5, 0.2408], ["Ge", 0.2472, 0.75, 0.2408], ["Si", 0.5027, 0.0, 0.2408], ["Ge", 0.7472, 0.25, 0.2408], ["Si", 0.5027, 0.5, 0.2408], ["Ge", 0.7472, 0.75, 0.2408], ["Si", 0.1223, 0.375, 0.2006], ["Ge", 0.3778, 0.125, 0.2006], ["Si", 0.1223, 0.875, 0.2006], ["Ge", 0.3778, 0.625, 0.2006], ["Si", 0.6223, 0.375, 0.2006], ["Ge", 0.8778, 0.125, 0.2006], ["Si", 0.6223, 0.875, 0.2006], ["Ge", 0.8778, 0.625, 0.2006], ["Si", 0.0027, 0.25, 0.1605], ["Ge", 0.2472, 0.0, 0.1605], ["Si", 0.0027, 0.75, 0.1605], ["Ge", 0.2472, 0.5, 0.1605], ["Si", 0.5027, 0.25, 0.1605], ["Ge", 0.7472, 0.0, 0.1605], ["Si", 0.5027, 0.75, 0.1605], ["Ge", 0.7472, 0.5, 0.1605], ["Si", 0.1223, 0.125, 0.1204], ["Ge", 0.3778, 0.375, 0.1204], ["Si", 0.1223, 0.625, 0.1204], ["Ge", 0.3778, 0.875, 0.1204], ["Si", 0.6223, 0.125, 0.1204], ["Ge", 0.8778, 0.375, 0.1204], ["Si", 0.6223, 0.625, 0.1204], ["Ge", 0.8778, 0.875, 0.1204], ["Si", 0.0002, 0.0025, 0.0795], ["Ge", 0.2435, 0.2525, 0.0765], ["Si", 0.0007, 0.5058, 0.0787], ["Ge", 0.2475, 0.7501, 0.0809], ["Si", 0.5019, 0.0048, 0.0787], ["Ge", 0.7521, 0.2431, 0.08], ["Si", 0.506, 0.4995, 0.0795], ["Ge", 0.7503, 0.7492, 0.076], ["Si", 0.1137, 0.3839, 0.0361], ["Ge", 0.3814, 0.1321, 0.0356], ["Si", 0.1251, 0.8766, 0.0406], ["Ge", 0.3884, 0.6362, 0.041], ["Si", 0.6231, 0.367, 0.0404], ["Ge", 0.8978, 0.1434, 0.0372], ["Si", 0.6273, 0.8877, 0.0373], ["Ge", 0.8863, 0.6248, 0.0325], ["Si", 0.0211, 0.3268, 0.9769], ["Ge", 0.2729, 0.976, 0.9979], ["Si", 0.0246, 0.7555, 0.9944], ["Ge", 0.24, 0.5359, 0.001], ["Si", 0.5139, 0.248, 0.9943], ["Ge", 0.7388, 0.0404, 0.9966], ["Si", 0.4924, 0.7743, 0.0], ["Ge", 0.7725, 0.4556, 0.9977], ["O", 0.9449, 0.1814, 0.8924], ["O", 0.3758, 0.4366, 0.5084], ["Ca", 0.3486, 0.8697, 0.6644], ["O", 0.0604, 0.6834, 0.825], ["O", 0.0392, 0.3363, 0.6405], ["O", 0.713, 0.4325, 0.5162], ["Ca", 0.2973, 0.8224, 0.5367], ["Al", 0.3862, 0.5682, 0.5367], ["Ca", 0.7921, 0.0444, 0.4636], ["O", 0.804, 0.6551, 0.8766], ["O", 0.7427, 0.6476, 0.6096], ["O", 0.2107, 0.0183, 0.6574], ["O", 0.0403, 0.8509, 0.588], ["Ca", 0.1417, 0.1907, 0.6818], ["Ca", 0.6119, 0.441, 0.7079], ["O", 0.2916, 0.5263, 0.9498], ["Ca", 0.7955, 0.5755, 0.4745], ["Ca", 0.7957, 0.0526, 0.8156], ["O", 0.619, 0.1545, 0.9774], ["Al", 0.2528, 0.9112, 0.9064], ["O", 0.4485, 0.926, 0.7224], ["O", 0.7138, 0.4723, 0.9506], ["Al", 0.0871, 0.5598, 0.8564], ["O", 0.2511, 0.2571, 0.8708], ["O", 0.5474, 0.7142, 0.9618], ["Ca", 0.9054, 0.7082, 0.569], ["O", 0.3804, 0.9725, 0.8827], ["O", 0.7592, 0.3257, 0.8702], ["Ca", 0.2561, 0.0625, 0.5949], ["O", 0.8286, 0.3064, 0.5964], ["Ca", 0.3446, 0.3746, 0.7575], ["O", 0.9371, 0.5881, 0.6823], ["O", 0.8794, 0.6566, 0.7708], ["Ca", 0.1073, 0.1193, 0.8567], ["Ca", 0.1079, 0.2157, 0.7721], ["O", 0.2765, 0.217, 0.727], ["Al", 0.908, 0.292, 0.8572], ["O", 0.4532, 0.6927, 0.6599], ["Al", 0.2733, 0.3784, 0.8383], ["O", 0.4204, 0.346, 0.8188], ["Ca", 0.8734, 0.3075, 0.5329], ["O", 0.9239, 0.86, 0.6942], ["Ca", 0.0286, 0.0087, 0.543], ["O", 0.9678, 0.458, 0.4437], ["Ca", 0.6672, 0.4735, 0.5813], ["O", 0.2413, 0.5174, 0.8619], ["Ca", 0.5478, 0.396, 0.4822], ["O", 0.4765, 0.5336, 0.5772], ["O", 0.217, 0.6997, 0.6856], ["Ca", 0.4673, 0.7221, 0.7418], ["Ca", 0.4161, 0.3908, 0.619], ["O", 0.0414, 0.1261, 0.5942], ["O", 0.8759, 0.8751, 0.8307], ["O", 0.4037, 0.375, 0.4171], ["O", 0.0518, 0.0496, 0.4336], ["O", 0.7247, 0.4556, 0.7748], ["Ca", 0.495, 0.7468, 0.4577], ["O", 0.0291, 0.8573, 0.7677], ["Ca", 0.6892, 0.2162, 0.6462], ["Al", 0.9446, 0.9551, 0.7357], ["Ca", 0.7803, 0.7155, 0.678], ["O", 0.8713, 0.3269, 0.9785], ["Al", 0.6589, 0.6699, 0.86], ["O", 0.557, 0.5494, 0.8731], ["O", 0.9302, 0.6581, 0.5085], ["O", 0.2361, 0.2201, 0.4498], ["Al", 0.7244, 0.6146, 0.7703], ["O", 0.9039, 0.1218, 0.5069], ["Ca", 0.0043, 0.0369, 0.9436], ["Ca", 0.017, 0.2464, 0.4612], ["Ca", 0.3896, 0.6622, 0.8578], ["O", 0.2153, 0.9888, 0.9502], ["Ca", 0.5218, 0.5217, 0.9386], ["Al", 0.3386, 0.5972, 0.6763], ["Ca", 0.0128, 0.9663, 0.6439], ["O", 0.4547, 0.7027, 0.5179], ["O", 0.7046, 0.7555, 0.447], ["O", 0.0197, 0.5616, 0.5916], ["Al", 0.9428, 0.7664, 0.8018], ["O", 0.4031, 0.5202, 0.7162], ["O", 0.2393, 0.6215, 0.5487], ["Ca", 0.245, 0.3194, 0.9331], ["Ca", 0.7617, 0.2279, 0.9281], ["Ca", 0.8627, 0.2037, 0.7213], ["Ca", 0.9397, 0.4445, 0.7836], ["Ca", 0.2731, 0.0217, 0.74], ["Ca", 0.0407, 0.7158, 0.7196], ["Ca", 0.5185, 0.7182, 0.6011], ["O", 0.559, 0.5435, 0.4362], ["O", 0.2292, 0.0608, 0.8036], ["O", 0.1392, 0.6639, 0.9798], ["O", 0.3984, 0.8774, 0.9824], ["Ca", 0.0948, 0.5531, 0.5037], ["O", 0.6574, 0.646, 0.7249], ["Ca", 0.2514, 0.0053, 0.4575], ["O", 0.0588, 0.6283, 0.9017], ["O", 0.3036, 0.2601, 0.5837], ["O", 0.7866, 0.023, 0.9477], ["O", 0.8101, 0.2417, 0.442], ["Ca", 0.1667, 0.6894, 0.6094], ["O", 0.6392, 0.6839, 0.8073], ["O", 0.9361, 0.2203, 0.8122], ["Al", 0.9467, 0.2234, 0.6197], ["O", 0.5722, 0.7939, 0.8738], ["O", 0.2794, 0.7525, 0.9087], ["Ca", 0.1902, 0.86, 0.8181], ["O", 0.1833, 0.388, 0.7963], ["O", 0.0436, 0.0741, 0.7251], ["O", 0.8786, 0.1397, 0.6565], ["O", 0.9775, 0.8266, 0.9573], ["Ca", 0.3989, 0.1343, 0.8389], ["O", 0.9818, 0.4378, 0.8528], ["O", 0.0087, 0.3444, 0.7303], ["O", 0.661, 0.2335, 0.7087], ["O", 0.1296, 0.6127, 0.4199], ["Ca", 0.8805, 0.5083, 0.9108], ["O", 0.6362, 0.1078, 0.4144], ["Ca", 0.617, 0.4044, 0.831], ["Ca", 0.264, 0.2662, 0.5188], ["O", 0.1166, 0.9331, 0.8805], ["O", 0.6073, 0.393, 0.6402], ["Ca", 0.5999, 0.0641, 0.7415], ["O", 0.3646, 0.7699, 0.8011], ["O", 0.3565, 0.8585, 0.5967], ["O", 0.0912, 0.2059, 0.9649], ["O", 0.0585, 0.4282, 0.946], ["O", 0.4506, 0.3204, 0.9594], ["Ca", 0.1464, 0.4044, 0.5886], ["Ca", 0.527, 0.8766, 0.8194], ["Al", 0.1898, 0.6389, 0.9295], ["O", 0.2629, 0.4998, 0.6428], ["O", 0.277, 0.7937, 0.4486], ["O", 0.8075, 0.0218, 0.7507], ["Ca", 0.5299, 0.8939, 0.9239], ["O", 0.0768, 0.3513, 0.52], ["O", 0.2258, 0.0195, 0.5218], ["Ca", 0.9424, 0.7977, 0.889], ["Ca", 0.8841, 0.4896, 0.6304], ["Ca", 0.0934, 0.4641, 0.6872], ["O", 0.8707, 0.9061, 0.4147], ["O", 0.4645, 0.958, 0.4395], ["O", 0.5829, 0.0655, 0.8067]]}, "structure_after_r2scan": {"lattice_angstrom": [[11.106, 0.0, 0.0], [0.0, 11.106, 0.0], [0.0, 0.0, 34.595]], "sites_fractional": [["Si", 0.9822, 0.9811, 0.4], ["Ge", 0.2767, 0.2733, 0.403], ["Si", 0.0213, 0.5177, 0.406], ["Ge", 0.2242, 0.732, 0.4057], ["Si", 0.519, 0.0142, 0.4027], ["Ge", 0.7394, 0.2237, 0.4022], ["Si", 0.4891, 0.4815, 0.3997], ["Ge", 0.7598, 0.7794, 0.4012], ["Si", 0.1238, 0.3796, 0.3641], ["Ge", 0.3817, 0.1255, 0.3628], ["Si", 0.1176, 0.8683, 0.3622], ["Ge", 0.3767, 0.6277, 0.364], ["Si", 0.6246, 0.3709, 0.362], ["Ge", 0.8821, 0.1233, 0.3594], ["Si", 0.6197, 0.8799, 0.3598], ["Ge", 0.8804, 0.6257, 0.3656], ["Si", 0.0063, 0.2531, 0.3217], ["Ge", 0.2465, 0.9989, 0.3229], ["Si", 0.9995, 0.7466, 0.3213], ["Ge", 0.2481, 0.5023, 0.322], ["Si", 0.5037, 0.2485, 0.321], ["Ge", 0.7476, 0.0016, 0.3199], ["Si", 0.501, 0.7492, 0.3216], ["Ge", 0.75, 0.5011, 0.323], ["Si", 0.1223, 0.125, 0.2809], ["Ge", 0.3778, 0.375, 0.2809], ["Si", 0.1223, 0.625, 0.2809], ["Ge", 0.3778, 0.875, 0.2809], ["Si", 0.6223, 0.125, 0.2809], ["Ge", 0.8778, 0.375, 0.2809], ["Si", 0.6223, 0.625, 0.2809], ["Ge", 0.8778, 0.875, 0.2809], ["Si", 0.0027, 0.0, 0.2408], ["Ge", 0.2472, 0.25, 0.2408], ["Si", 0.0027, 0.5, 0.2408], ["Ge", 0.2472, 0.75, 0.2408], ["Si", 0.5027, 0.0, 0.2408], ["Ge", 0.7472, 0.25, 0.2408], ["Si", 0.5027, 0.5, 0.2408], ["Ge", 0.7472, 0.75, 0.2408], ["Si", 0.1223, 0.375, 0.2006], ["Ge", 0.3778, 0.125, 0.2006], ["Si", 0.1223, 0.875, 0.2006], ["Ge", 0.3778, 0.625, 0.2006], ["Si", 0.6223, 0.375, 0.2006], ["Ge", 0.8778, 0.125, 0.2006], ["Si", 0.6223, 0.875, 0.2006], ["Ge", 0.8778, 0.625, 0.2006], ["Si", 0.0027, 0.25, 0.1605], ["Ge", 0.2472, 0.0, 0.1605], ["Si", 0.0027, 0.75, 0.1605], ["Ge", 0.2472, 0.5, 0.1605], ["Si", 0.5027, 0.25, 0.1605], ["Ge", 0.7472, 0.0, 0.1605], ["Si", 0.5027, 0.75, 0.1605], ["Ge", 0.7472, 0.5, 0.1605], ["Si", 0.1223, 0.125, 0.1204], ["Ge", 0.3778, 0.375, 0.1204], ["Si", 0.1223, 0.625, 0.1204], ["Ge", 0.3778, 0.875, 0.1204], ["Si", 0.6223, 0.125, 0.1204], ["Ge", 0.8778, 0.375, 0.1204], ["Si", 0.6223, 0.625, 0.1204], ["Ge", 0.8778, 0.875, 0.1204], ["Si", 0.9984, 0.0019, 0.0804], ["Ge", 0.2437, 0.2513, 0.0775], ["Si", 0.9995, 0.506, 0.0791], ["Ge", 0.2467, 0.7491, 0.0811], ["Si", 0.5008, 0.003, 0.079], ["Ge", 0.7513, 0.2431, 0.081], ["Si", 0.5039, 0.5002, 0.0805], ["Ge", 0.7495, 0.7491, 0.0769], ["Si", 0.1124, 0.3796, 0.0382], ["Ge", 0.3757, 0.1269, 0.0362], ["Si", 0.1191, 0.8731, 0.0417], ["Ge", 0.3857, 0.6324, 0.0414], ["Si", 0.6186, 0.3655, 0.0427], ["Ge", 0.901, 0.1468, 0.0391], ["Si", 0.6268, 0.8851, 0.0379], ["Ge", 0.8811, 0.6229, 0.0329], ["Si", 0.0177, 0.3232, 0.9804], ["Ge", 0.2654, 0.9695, 0.9992], ["Si", 0.0203, 0.751, 0.9956], ["Ge", 0.2359, 0.5312, 0.0014], ["Si", 0.5105, 0.2454, 0.9976], ["Ge", 0.7397, 0.0426, 0.0004], ["Si", 0.4899, 0.7702, 0.002], ["Ge", 0.766, 0.4509, 0.9997], ["O", 0.9401, 0.1825, 0.8955], ["O", 0.3519, 0.4134, 0.5092], ["Ca", 0.3268, 0.8478, 0.661], ["O", 0.0378, 0.6783, 0.8258], ["O", 0.9925, 0.31, 0.641], ["O", 0.6804, 0.4107, 0.5133], ["Ca", 0.2825, 0.8077, 0.5295], ["Al", 0.3618, 0.553, 0.533], ["Ca", 0.7642, 0.009, 0.4642], ["O", 0.7848, 0.6471, 0.8824], ["O", 0.7162, 0.6264, 0.6078], ["O", 0.1861, 0.9894, 0.6543], ["O", 0.0143, 0.8301, 0.5865], ["Ca", 0.1234, 0.166, 0.6734], ["Ca", 0.5801, 0.4259, 0.7024], ["O", 0.2835, 0.5205, 0.9499], ["Ca", 0.7635, 0.5607, 0.4711], ["Ca", 0.7765, 0.0433, 0.8126], ["O", 0.6195, 0.1553, 0.9821], ["Al", 0.2296, 0.9052, 0.9055], ["O", 0.4258, 0.9102, 0.7187], ["O", 0.7068, 0.4623, 0.9526], ["Al", 0.07, 0.5517, 0.8557], ["O", 0.2355, 0.2446, 0.8693], ["O", 0.5367, 0.7056, 0.9633], ["Ca", 0.8703, 0.6961, 0.567], ["O", 0.3532, 0.9662, 0.8808], ["O", 0.7417, 0.3071, 0.8703], ["Ca", 0.2325, 0.0342, 0.591], ["O", 0.7965, 0.2877, 0.5916], ["Ca", 0.3239, 0.349, 0.7544], ["O", 0.919, 0.5738, 0.6765], ["O", 0.8601, 0.64, 0.7695], ["Ca", 0.089, 0.1119, 0.8537], ["Ca", 0.0799, 0.197, 0.7669], ["O", 0.2446, 0.199, 0.722], ["Al", 0.893, 0.2818, 0.8585], ["O", 0.4236, 0.6685, 0.6558], ["Al", 0.2538, 0.3624, 0.8353], ["O", 0.4015, 0.3308, 0.8162], ["Ca", 0.8255, 0.2656, 0.5249], ["O", 0.8959, 0.8403, 0.6923], ["Ca", 0.0011, 0.9914, 0.5416], ["O", 0.961, 0.4558, 0.4435], ["Ca", 0.6347, 0.4519, 0.5772], ["O", 0.2232, 0.5041, 0.8581], ["Ca", 0.5174, 0.3791, 0.4787], ["O", 0.4439, 0.5208, 0.5755], ["O", 0.213, 0.6899, 0.6965], ["Ca", 0.4284, 0.7048, 0.7373], ["Ca", 0.3769, 0.3827, 0.6164], ["O", 0.0179, 0.1127, 0.5943], ["O", 0.8492, 0.8613, 0.8292], ["O", 0.3974, 0.3772, 0.4178], ["O", 0.0431, 0.044, 0.4371], ["O", 0.7067, 0.436, 0.7755], ["Ca", 0.485, 0.7411, 0.4557], ["O", 0.0046, 0.8456, 0.7654], ["Ca", 0.6461, 0.1956, 0.6413], ["Al", 0.9195, 0.94, 0.7322], ["Ca", 0.7559, 0.6942, 0.6765], ["O", 0.8672, 0.3254, 0.9819], ["Al", 0.6441, 0.6522, 0.8616], ["O", 0.5422, 0.5316, 0.8744], ["O", 0.8896, 0.6425, 0.5081], ["O", 0.2317, 0.2158, 0.4488], ["Al", 0.7045, 0.5935, 0.7692], ["O", 0.8358, 0.0652, 0.5172], ["Ca", 0.9997, 0.0357, 0.943], ["Ca", 0.015, 0.2512, 0.4545], ["Ca", 0.3766, 0.644, 0.855], ["O", 0.2083, 0.979, 0.9512], ["Ca", 0.5148, 0.5115, 0.9397], ["Al", 0.3094, 0.5784, 0.6759], ["Ca", 0.9826, 0.9439, 0.6414], ["O", 0.4399, 0.6835, 0.515], ["O", 0.6938, 0.7606, 0.4471], ["O", 0.9947, 0.5323, 0.5812], ["Al", 0.92, 0.7549, 0.7999], ["O", 0.3816, 0.4935, 0.7129], ["O", 0.2162, 0.6151, 0.5421], ["Ca", 0.2315, 0.3135, 0.931], ["Ca", 0.7548, 0.2233, 0.9305], ["Ca", 0.8348, 0.1866, 0.7132], ["Ca", 0.9142, 0.4232, 0.784], ["Ca", 0.2467, 0.0023, 0.7348], ["Ca", 0.018, 0.6986, 0.7178], ["Ca", 0.4945, 0.7008, 0.5974], ["O", 0.5546, 0.5382, 0.4376], ["O", 0.2071, 0.0449, 0.7997], ["O", 0.1349, 0.6598, 0.9811], ["O", 0.3917, 0.8713, 0.9858], ["Ca", 0.0495, 0.5313, 0.5103], ["O", 0.632, 0.6274, 0.7248], ["Ca", 0.2419, 0.0013, 0.4556], ["O", 0.0504, 0.6205, 0.9018], ["O", 0.2704, 0.2387, 0.5847], ["O", 0.7934, 0.0294, 0.9526], ["O", 0.8058, 0.2265, 0.4488], ["Ca", 0.1404, 0.6583, 0.6009], ["O", 0.6307, 0.6598, 0.8091], ["O", 0.9245, 0.2038, 0.8148], ["Al", 0.9037, 0.1976, 0.6166], ["O", 0.5475, 0.774, 0.8716], ["O", 0.2697, 0.748, 0.9093], ["Ca", 0.1752, 0.8472, 0.8158], ["O", 0.1626, 0.363, 0.7936], ["O", 0.016, 0.0581, 0.7181], ["O", 0.8302, 0.1075, 0.65], ["O", 0.9727, 0.82, 0.9582], ["Ca", 0.3793, 0.1136, 0.8347], ["O", 0.9631, 0.4303, 0.8536], ["O", 0.9702, 0.3279, 0.7305], ["O", 0.6308, 0.2176, 0.7043], ["O", 0.124, 0.6124, 0.4213], ["Ca", 0.8743, 0.5016, 0.9137], ["O", 0.6279, 0.106, 0.4177], ["Ca", 0.5979, 0.3877, 0.8306], ["Ca", 0.2431, 0.2431, 0.5176], ["O", 0.0926, 0.9277, 0.8814], ["O", 0.5695, 0.3729, 0.6361], ["Ca", 0.5774, 0.0481, 0.7382], ["O", 0.3521, 0.7561, 0.7996], ["O", 0.339, 0.8452, 0.5921], ["O", 0.0881, 0.2026, 0.9677], ["O", 0.0519, 0.4249, 0.9489], ["O", 0.4442, 0.3156, 0.9627], ["Ca", 0.0953, 0.3481, 0.5846], ["Ca", 0.528, 0.849, 0.814], ["Al", 0.1798, 0.633, 0.9303], ["O", 0.222, 0.4906, 0.6431], ["O", 0.2707, 0.7927, 0.4504], ["O", 0.7861, 0.0115, 0.7482], ["Ca", 0.4837, 0.8642, 0.9211], ["O", 0.045, 0.3127, 0.5176], ["O", 0.2075, 0.011, 0.5207], ["Ca", 0.9258, 0.7893, 0.8881], ["Ca", 0.8602, 0.4731, 0.6243], ["Ca", 0.0593, 0.4366, 0.6864], ["O", 0.869, 0.8982, 0.4162], ["O", 0.4586, 0.9564, 0.4406], ["O", 0.5636, 0.0459, 0.8038]]}, "definitions": "The barrier for holes is the channel's valence edge less the insulator's, and that for electrons is the insulator's conduction edge less the channel's. By our own rule, the glass's valence edge passes over one filled level for every 20 anions, which in oxides usually puts it 0.2 to 0.7 eV under the highest, and with nitrogen can put it further. Its conduction edge passes over up to as many empty levels that are spread over fewer than ten atoms.", "run_times": ["r²SCAN and HSE06 on the channel's crystal in our DFT code (8 atoms): 40 s on 16 vCPUs (AMD EPYC).", "melt, quench and vibrations of the glass with PET-MAD, 6 runs (105 atoms): 868 to 1,106 s each on 4 vCPUs (Intel Xeon).", "r²SCAN relaxation of the glass in our DFT code, 6 runs (105 atoms): 165 to 1,285 s each on 16 vCPUs (AMD EPYC, Intel Xeon).", "levels of the glass in our DFT code, once with HSE06 and twice with dielectric-dependent PBE0, 6 runs (105 atoms): 222 to 807 s each on 16 vCPUs (AMD EPYC, Intel Xeon).", "melt and quench of the insulator on the channel with PET-MAD, 10 runs (230 atoms): 510 to 1,354 s each on 16 vCPUs (AMD EPYC, Intel Xeon).", "r²SCAN relaxation of the stack in our DFT code, 10 runs (230 atoms): 364 to 640 s each on 16 vCPUs (Intel Xeon)."]}